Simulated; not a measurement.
{"formula": "Mg2Al2S5", "space_group": "P-3m1", "property": "Seebeck coefficient against doping and temperature", "of": {"carriers": "electrons"}, "method": {"name": "Boltzmann equation at a constant relaxation time, on r²SCAN's bands with spin–orbit coupling and without rVV10", "program": "The DFT code and BoltzTraP2 26.3.1", "known_error": "In our only tests with gaps over 1 eV in r²SCAN, on three oxides and TiCoSb, whose gaps reach 2.2 eV, it fell short of all 14 measured coefficients, typically by a third. Our checks add no k-points between the lines that a note describes, so a value can occasionally be off by several times what they show, above all where many bands cross near an edge, as in a supercell."}, "notes": ["Each mass is that of one parabolic band with as many electrons and the same conductivity or Seebeck coefficient.", "While one sign of carrier conducts, the coefficient depends on how the relaxation time changes with energy, and not on its length. The second set of values has scattering in proportion to the density of states, which in doped crystals missed measurements by more, nearly always falling short, and sometimes had the wrong sign.", "The highest power factor is sought among the dopings of 10¹⁷ to 10²¹ per cm³ that give the coefficient the carriers' own sign, and leave the Fermi level within 0.5 eV of the gap.", "Doping only moves the Fermi level in the static crystal's bands, which is crude at 10²¹ per cm³. Phonon drag and polarons are left out, and whether the crystal can be so doped or so heated isn't calculated.", "The remaining notes are on the crystal's structure and ground state.", "The gap in r²SCAN+rVV10 is typically 20 to 30% too narrow, by our tests."], "caution": "Some of these results are doubtful; see the notes after them.", "values": {"net_doping_per_cm3": [1e+18, 1e+19, 1e+20, 1e+21], "seebeck_coefficient_microvolt_per_K": {"300 K": [-550, -354, -175, -50], "600 K": [-652, -454, -261, -91], "900 K": [-701, -503, -307, -123]}, "seebeck_coefficient_with_scattering_by_density_of_states_microvolt_per_K": {"300 K": [-488, -292, -118, -47], "600 K": [-595, -398, -212, -80], "900 K": [-659, -461, -269, -106]}, "seebeck_coefficient_by_axis_microvolt_per_K": {"a": {"300 K": [-554, -358, -179, -51], "600 K": [-656, -458, -265, -93], "900 K": [-705, -506, -310, -124]}, "c": {"300 K": [-505, -308, -121, -7], "600 K": [-579, -381, -186, -30], "900 K": [-623, -425, -229, -57]}}, "conductivity_over_relaxation_time_1e18_per_ohm_m_s": {"300 K": [0.06, 0.6, 5.9, 56], "600 K": [0.057, 0.57, 5.7, 55], "900 K": [0.056, 0.56, 5.6, 54]}, "conductivity_over_relaxation_time_by_axis_1e18_per_ohm_m_s": {"a": {"300 K": [0.081, 0.81, 8.1, 82], "600 K": [0.081, 0.81, 8.1, 81], "900 K": [0.081, 0.81, 8.1, 80]}, "c": {"300 K": [0.017, 0.17, 1.4, 3.7], "600 K": [0.01, 0.1, 0.87, 3.5], "900 K": [0.0069, 0.068, 0.62, 3.2]}}, "fermi_level_above_the_conduction_band_bottom_eV": {"300 K": [-0.1, -0.04, 0.04, 0.21], "600 K": [-0.25, -0.13, -0.01, 0.2], "900 K": [-0.44, -0.25, -0.07, 0.19]}, "conductivity_mass_in_electron_masses": {"300 K": [0.47, 0.47, 0.48, 0.51], "600 K": [0.49, 0.49, 0.49, 0.51], "900 K": [0.5, 0.5, 0.5, 0.52]}, "seebeck_mass_in_electron_masses": {"300 K": [1.5, 1.6, 1.7, 1.7], "600 K": [1.7, 1.7, 1.7, 1.6], "900 K": [1.7, 1.7, 1.7, 1.5]}, "highest_power_factor_over_relaxation_time_1e10_W_per_m_K2_s": {"300 K": 21, "600 K": 54, "900 K": 86}, "doping_at_that_power_factor_per_cm3": {"300 K": 4e+20, "600 K": 4e+20, "900 K": 6e+20}, "seebeck_coefficient_at_that_power_factor_microvolt_per_K": {"300 K": -103, "600 K": -147, "900 K": -158}, "gap_of_these_bands_eV": 2.44}, "structure": {"cell": {"a": 3.683, "c": 15.205}, "sites": [["Mg", "2d", "1/3", "2/3", 0.0992], ["Al", "2d", "1/3", "2/3", 0.6692], ["S", "1a", 0, 0, 0], ["S", "2d", "1/3", "2/3", 0.3934], ["S", "2d", "1/3", "2/3", 0.811]], "relaxed_in": "r²SCAN+rVV10", "starting_structure": "a calculated one, made by putting other elements into a structure from the Materials Project or the Crystallography Open Database and relaxing it with the learned potential PET-OMat"}, "ground_state": {"method": "r²SCAN+rVV10", "program": "dft", "energy_above_hull_meV_per_atom": 29, "magnetic_order": "none"}, "notes_on_the_results": {"notes": ["The bands have a gap of 2.44 eV, against a gap of 2.47 eV without spin–orbit coupling.", "The sums count the calculated bands' states within 1.2 eV of the band edges, with BoltzTraP2's limit on the Fermi function's argument (fd._FD_XMAX) set to 60. For the second set, our script finds the mean squared velocity at each energy in bins of 0.005 meV, on up to eight randomly shifted k-meshes.", "BoltzTraP2 interpolated the bands from 246 k-points that symmetry leaves distinct, and misses further points near the edges by about 4 meV. The crystal's lattice planes lie up to 15.2 Å apart, so each k-point near a band edge was put on a line of 12 across the zone, at right angles to those planes. As a check, the sums were repeated with lines of half as many, and with a Fourier series that is smoother from one line to the next, each time with other random shifts. That changes the given tables of Seebeck coefficients and conductivities by 2% or less, with a coefficient's size taken as at least 86 μV/K and at most 500.", "The values without an axis are for grains of all orientations side by side. It can conduct under 5% as well along c as it does at best, so the coefficient there is of little use."]}, "run_times": {"this_property": ["r²SCAN single point, 2 runs (9 atoms): 6 s (300 k-points) and 8 s (72 k-points) on 4 vCPUs (AMD EPYC).", "r²SCAN single point with band energies, 2 runs (9 atoms, 72 k-points): 7 s (bands at 26 k-points) and 11 s (bands at 74 k-points) on 4 vCPUs (AMD EPYC).", "r²SCAN+SOC single point with band energies, 3 runs (9 atoms, 72 k-points): from 6 s (bands at 36 k-points) to 13 s (bands at 83 k-points) on 16 vCPUs (Intel Xeon), summing to 28 s.", "r²SCAN+SOC single point with band energies (9 atoms, 72 k-points, bands at 104 k-points): 79 s on 4 vCPUs (Intel Xeon).", "BoltzTraP2, band interpolation and Boltzmann transport, 3 runs (9 atoms, 10 bands): from 26 s (246 irreducible k-points) to 30 s (168 irreducible k-points) on 4 vCPUs (AMD EPYC), summing to 86 s.", "Together these used 21 vCPU-minutes."]}}